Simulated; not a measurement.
{"formula": "LaRhSi", "space_group": "Pnma", "property": "Bader charges", "method": {"name": "r²SCAN, with Bader's analysis of the density", "program": "our DFT code", "known_error": "In our tests on over 100 crystals, our DFT code's and VASP's mean charges of an element differed by 0.01 e in the median, and by about 0.3 e at most, in perchlorates, where our DFT code's match a calculation with all the electrons."}, "notes": ["A Bader charge is not an oxidation state: in a salt it's usually smaller, and in an alloy it also counts how the atoms share the space.", "Our own script averages the atoms' charges, and gives any maximum of the density on a bond between two like atoms of a non-metal or metalloid to those atoms.", "Electrons between the atoms, as in an electride, count as an atom's unless the density has a maximum there."], "structure": {"cell": {"a": 7.489, "b": 4.528, "c": 6.91}, "sites": [["La", "4c", 0.0193, 0.25, 0.1644], ["Rh", "4c", 0.3646, 0.25, 0.9214], ["Si", "4c", 0.186, 0.25, 0.6122]], "relaxed_in": "r²SCAN", "starting_structure": "a calculated one from the Open Quantum Materials Database"}, "values": {"mean_charges_e": {"La": 1.32, "Rh": -1.08, "Si": -0.24}, "mean_basin_volumes_Å3": {"La": 20.4, "Rh": 20.7, "Si": 17.4}}, "ground_state": {"method": "r²SCAN", "program": "our DFT code", "energy_above_hull_meV_per_atom": 77, "magnetic_order": "none"}, "notes_on_the_results": {"notes": ["The remaining notes are on the crystal's structure and ground state.", "The crystal lies 77 meV per atom above another structure of this formula, one from the Materials Project in space group P2_13."]}, "run_times": {"this_property": ["Our DFT code, r²SCAN single point with Bader charges (12 atoms, 400 k-points): 17 s on 16 vCPUs (Intel Xeon)."]}}